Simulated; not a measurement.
{"step": "IrF6* + Zn* → IrF5* + ZnF*", "face": "Ir(111)", "about": "Part of a network of reactions for the thermal atomic layer deposition of Ir on itself. The slab was cut from the crystal at rev-vdW-DF2's lattice (a = 3.859 Å), and is 11.1 Å thick, with its lowest 67% of atoms held. In rev-vdW-DF2's tests of this slab with Cl, CO and an adatom, a finer k-mesh than the energies' moved an energy of adsorption by up to 0.02 eV (1.0%), a wider cell (where the site was the same) by 0.05 eV (2.3%), and more held layers by 0.06 eV (2.9%), where the percentages are of those energies' mean size.", "method": "Plane-wave PAW DFT in our DFT code. rev-vdW-DF2 made the structures and vibrations, from starts that learned potentials proposed, and r²SCAN+rVV10, optB88-vdW and RPBE are single points on those structures. optB88-vdW is close kin to rev-vdW-DF2, so their agreement shows little, and RPBE has no dispersion, so it binds large fragments too weakly. A star marks what is adsorbed. Each fragment is alone in its cell on a clean face, where a film that grows is crowded and rough. Energies are electronic, with no zero-point energy unless they say so. The slab is Ir96, with its lowest 64 atoms held, in a cell of 1.03 nm² by 27.5 Å, with a dipole correction. Its k-mesh is 2×2 shifted for structures and 3×3 shifted for energies, which are extrapolated from a Gaussian smearing of 0.2 eV. Each energy had a search for lower electronic states. rev-vdW-DF2's also tested for a magnet, and the other methods have spin only where it found one. Wavenumbers are with the slab held still, so by the reduced mass the stretch of a bond to one of its atoms is too low, by up to about half where that atom is much the lighter. Reactants and products are each at their lowest found, and apart, from runs that aren't among those timed here. For a metal complex that any cycle doses, a whole silane, H2, O2, O3 and N2O, that is only among the forms in which it lands from the gas. Atoms count as bonded within 1.22 times the sum of their covalent radii plus 0.1 Å, and hollows of different stacking aren't told apart.", "search": "The learned potential PET-MAD began 18 scans and 40 guesses with the bonds half made, and refined the lowest, which it also tried at 24 other places. Another learned potential climbed from 32 copies of the lowest tops. DFT tried 1 of the lowest paths, and a lower one may exist. Moves between sites and conformers are taken to be faster than the step. One calculator jumped between all these structures, which is the likely cause of any warning on its trajectory's energy.", "known_errors": ["Against 15 barriers of small molecules on Ru, Rh, Ir and NiAl, derived from measurements (three are those of functionals that match molecular beams, one of them RPBE), the mean absolute error was 0.41 eV (46% of the mean size) in rev-vdW-DF2, 0.50 (55%) in r²SCAN+rVV10, 0.35 (39%) in optB88-vdW and 0.16 (18%) in RPBE. On average rev-vdW-DF2 put the 7 from the gas 0.56 eV (77%) too low, the 5 splittings on the surface 0.29 eV (31%) too low and the 3 recombinations 0.28 eV (22%) too high. In rev-vdW-DF2, 29 differences between them of over 0.2 eV (0.87 on average) were 58% off, and 86% had the right sign. So rev-vdW-DF2 missed our pass mark (0.2 eV and 25%, with differences under 50% off and 85% right in sign). RPBE met it. Trends between faces are barely tested. No measured case had a halogen, a precursor or a large ligand, or was on Mo or a silicide.", "In all 26 whole reactions that were checked against tabulated enthalpies (of metal halides, carbonyls and RuO₄), all four methods put the way from the gaseous precursor to the film too far uphill, by a mean 1.6 to 1.9 eV a molecule (47% to 57% of the mean size). Their spread doesn't show this error, and how it's shared among the steps is unknown.", "A random 162 steps were searched again on PET-MAD alone, about three times as hard and from another seed. In rev-vdW-DF2 its top was over 0.1 eV lower (about 14% of a typical barrier) in 24, and that much higher in 11. Only 10 of the lower ones were converged saddles that lead to the products, and those were at most 0.5 eV lower.", "As a test of the program alone, VASP made r²SCAN+rVV10 single points on the same structures for 1099 steps of smaller fragments without spin. Its barriers differed from our DFT code's by a mean 0.004 eV (0.6% of their mean size), and by at most 0.03."], "outcome": "The top is a saddle that was converged on DFT's forces, with a negative curvature along its mode. DFT relaxations from its two sides gave the structures before and after it. Those could stop at 0.05 eV/Å, so either may be a shelf and no true minimum.", "top_above_the_reactants_eV": {"rev-vdW-DF2": -0.01, "r²SCAN+rVV10": -0.01, "optB88-vdW": -0.03, "RPBE": 0.31, "range": "0.34 eV, of values near zero (0.02 eV without RPBE)"}, "reaction_energy_eV": {"rev-vdW-DF2": -1.47, "r²SCAN+rVV10": -1.61, "optB88-vdW": -1.41, "RPBE": -1.28, "range": "0.33 eV, 23% of their mean size (0.20 eV without RPBE)", "signs": "agree"}, "rates": {"about": "By transition-state theory, at kT/h over the highest in free energy of the top and the two sides, with no tunnelling, diffusion or count of equivalent paths. Where two fragments meet, a constant is per site, and is to be multiplied by both coverages. The adsorbate's atoms vibrate harmonically on a rigid slab, with imaginary modes and those under 50 cm⁻¹ raised to that, which understates the entropy of what is loosely bound.", "°C": [200, 300, 400], "forward": {"rev-vdW-DF2_zero_point_change_to_the_top_eV": -0.01, "rev-vdW-DF2_prefactor_over_the_top_at_300_°C_per_s": "8.7e+11", "log10_rate_constant_per_s": {"rev-vdW-DF2": [12.1, 12.1, 12.1], "r²SCAN+rVV10": [12.2, 12.1, 12.1], "optB88-vdW": [12.3, 12.2, 12.2], "RPBE": [8.7, 9.3, 9.7], "range": [3.6, 2.9, 2.5], "range_without_RPBE": [0.2, 0.1, 0.1]}}, "backward": {"rev-vdW-DF2_zero_point_change_to_the_top_eV": 0.02, "rev-vdW-DF2_prefactor_over_the_top_at_300_°C_per_s": "8.1e+10", "log10_rate_constant_per_s": {"rev-vdW-DF2": [-4.8, -2.1, -0.2], "r²SCAN+rVV10": [-6.3, -3.3, -1.2], "optB88-vdW": [-4.0, -1.4, 0.4], "RPBE": [-6.1, -3.2, -1.1], "range": [2.3, 1.9, 1.6], "range_without_RPBE": [2.3, 1.9, 1.6]}}}, "in_rev-vdW-DF2": {"apart": {"IrF6*": "F to 1 Ir (×3)", "Zn*": "Zn to 3 Ir", "IrF5*": "Ir to 2 Ir; F to 1 Ir (×4)", "ZnF*": "Zn to 3 Ir"}, "along_the_path": {"before": {"eV_against_the_top_on_the_structures_mesh": -0.07, "parting_Ir1–F4_Å": 2.19, "forming_F4–Zn8_Å": 3.69, "bonded": "Ir to 1 Ir; F to 1 Ir (×3); Zn to 3 Ir"}, "top": {"eV_against_the_top_on_the_structures_mesh": 0.0, "parting_Ir1–F4_Å": 2.21, "forming_F4–Zn8_Å": 2.9, "bonded": "Ir to 1 Ir; F to 1 Ir (×3); Zn to 2 Ir"}, "after": {"eV_against_the_top_on_the_structures_mesh": -0.6, "parting_Ir1–F4_Å": 3.38, "forming_F4–Zn8_Å": 1.96, "bonded": "Ir to 1 Ir; F to 1 Ir (×3); Zn to 3 Ir"}}, "at_the_top": {"bonds_to_the_slab_Å": {"Ir1–Ir(s)": [2.62], "F4–Ir(s)": [2.11], "F5–Ir(s)": [2.09], "F7–Ir(s)": [2.09], "Zn8–Ir(s)": [2.51, 2.52]}, "own_bonds_Å": {"Ir1–F2": 1.89, "Ir1–F3": 1.89, "Ir1–F4": 2.21, "Ir1–F5": 2.19, "Ir1–F6": 1.89, "Ir1–F7": 2.18}, "bader_charge_e": -0.91, "bader_charges_e": {"Ir1": 1.79, "F2": -0.49, "F3": -0.49, "F4": -0.6, "F5": -0.57, "F6": -0.5, "F7": -0.57, "Zn8": 0.54}, "work_function_eV": {"clean": 5.75, "with_it": 6.63}, "d_band_centre_of_the_bonded_atoms_when_clean_eV": -2.13, "largest_move_of_a_slab_atom_Å": 0.07, "wavenumbers_cm-1": "39i 58 59 87 100 100 102 109 175 197 208 211 223 230 245 268 270 276 403 415 418 603 606 617", "structure_Å": "Ir1 0.00 0.00 2.64; F2 -0.81 1.39 3.62; F3 -0.80 -1.40 3.62; F4 1.05 1.85 2.05; F5 -2.10 -0.02 2.03; F6 1.62 0.02 3.62; F7 1.07 -1.81 2.03; Zn8 3.41 3.54 2.10; Ir(s) 0.00 0.01 0.02; Ir(s) 1.33 2.34 0.02; Ir(s) -2.71 0.01 0.04; Ir(s) 1.34 -2.34 0.04; Ir(s) 4.13 2.33 0.02; Ir(s) 2.69 4.77 0.03"}}, "notes": ["IrF6* is taken as it lands from the gas, with no full bond from its Ir to the slab. A form with one may be much lower, and may be the one in which it lands on another face."], "run_times": ["a search for a fragment's poses with the learned potential PET-MAD (103 atoms): 430 s on 16 vCPUs (AMD EPYC).", "a search for a step's saddles with the learned potential PET-MAD (104 atoms): 1,252 s on 16 vCPUs (AMD EPYC).", "rev-vdW-DF2 search for a saddle and its ends in our DFT code, with the learned potential PET-MAD choosing the steps (104 atoms): 662 s on 16 vCPUs (AMD EPYC).", "rev-vdW-DF2 relaxation of a slab in our DFT code (96 atoms): 58 s on 16 vCPUs (AMD EPYC).", "rev-vdW-DF2 single point on a slab in our DFT code, with a search for lower electronic states, 3 runs (96 to 104 atoms): 30 to 568 s each on 16 vCPUs (AMD EPYC).", "r²SCAN+rVV10 single point on a slab in our DFT code, with a search for lower electronic states, 2 runs (96 to 104 atoms): 206 to 364 s each on 16 vCPUs (AMD EPYC).", "optB88-vdW single point on a slab in our DFT code, with a search for lower electronic states, 2 runs (96 to 104 atoms): 52 to 79 s each on 16 vCPUs (AMD EPYC).", "RPBE single point on a slab in our DFT code, with a search for lower electronic states, 2 runs (96 to 104 atoms): 39 to 131 s each on 16 vCPUs (AMD EPYC, Intel Xeon).", "searches for saddles and their ends with a learned potential, and not DFT (104 atoms): 23 s on one shared H100.", "rev-vdW-DF2 force constants of an adsorbate by finite differences in our DFT code, 2 runs (104 atoms): 534 to 542 s each on 16 vCPUs (AMD EPYC)."]}